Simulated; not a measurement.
{"formula": "Co3Si", "space_group": "P6_3/mmc", "property": "magnetic ordering temperature, exchange couplings and magnons", "method": {"name": "r²SCAN linear response, with a classical Monte Carlo", "program": "The DFT code and UppASD 6.0.2"}, "notes": ["The spins are turned slightly, with all the electrons free to relax, and the energy is mapped on E = −Σ J e·e over pairs of unit vectors, so a positive J favours parallel spins.", "The response is on a k-mesh of 1,200 points, with 92 empty bands and a smearing of 0.1 eV.", "The model leaves out anisotropy, which can hold a collinear order against a small gain.", "The Curie–Weiss temperature is much rougher than an ordering temperature, and can have the wrong sign where couplings compete.", "A coupling's neighbours are the number of such pairs that an atom of its first site has, on average.", "The remaining notes are on the crystal's structure and ground state.", "A real form can lie above another if it is made at high pressure or temperature. DFT can also misrank two forms, as r²SCAN puts rutile above anatase, and hcp Co above bcc.", "r²SCAN puts the magnetic metals Cr, Fe and Co too low in energy beside many of their compounds, so one that has been made can seem unstable, most of all where that element is among its competing phases.", "r²SCAN can give a metal moments that are too large, or that the real one lacks, and can choose the wrong order."], "caution": "Some of these results are doubtful; see the notes after them.", "values": {"curie_temperature_K": null, "mean_field_temperature_K": null, "curie_weiss_temperature_K": 958, "model_keeps_the_order": false, "magnon_bandwidth_meV": null, "mean_spins_with_what_they_induce_μB": {"Co": 1.31}, "chief_couplings": [{"pair": "Co–Co", "distance_Å": 2.42, "neighbours": 2, "J_meV": 52.3}, {"pair": "Co–Co", "distance_Å": 2.49, "neighbours": 4, "J_meV": 36.9}, {"pair": "Co–Co", "distance_Å": 2.49, "neighbours": 2, "J_meV": 21.8}, {"pair": "Co–Co", "distance_Å": 3.47, "neighbours": 4, "J_meV": -3.4}, {"pair": "Co–Co", "distance_Å": 3.52, "neighbours": 2, "J_meV": -7.1}, {"pair": "Co–Co", "distance_Å": 4.06, "neighbours": 2, "J_meV": 0.43}, {"pair": "Co–Co", "distance_Å": 4.25, "neighbours": 8, "J_meV": 2.0}, {"pair": "Co–Co", "distance_Å": 4.25, "neighbours": 4, "J_meV": 0.6}, {"pair": "Co–Co", "distance_Å": 4.91, "neighbours": 4, "J_meV": -5.6}, {"pair": "Co–Co", "distance_Å": 4.91, "neighbours": 2, "J_meV": 0.6}]}, "structure": {"cell": {"a": 4.91, "c": 4.058}, "sites": [["Co", "6h", 0.8311, 0.6622, 0.25], ["Si", "2c", "1/3", "2/3", 0.25]], "relaxed_in": "r²SCAN", "starting_structure": "a calculated one from the Materials Project"}, "ground_state": {"method": "r²SCAN", "program": "dft", "energy_above_hull_meV_per_atom": 96, "magnetic_order": "ferromagnetic"}, "notes_on_the_results": {"notes": ["In this calculation it is a metal.", "All of one atom's couplings add up to: Co +248 meV. The model fades them out between 7 and 14 Å, and each sum is of the faded ones, though the chief couplings are given whole.", "Cooled in UppASD, the model ends in a spiral or canted state, 2.0 meV per spin below this order. That gain is 1.6% of the cooled state's energy. In that state the Co–Co pairs at 2.49 Å that are parallel in this order have a mean cosine of +0.94, and the Co–Co pairs at 4.91 Å that are parallel in this order have a mean cosine of +0.73.", "In a classical Monte Carlo (UppASD) the cooled state orders at 543 K, against 976 K in mean field. Since that state isn't the collinear order that was calculated, neither of its temperatures is given as a value.", "The remaining notes are on the crystal's structure and ground state.", "The crystal lies 96 meV per atom above another structure of this formula, one built by analogy with a form of Fe₃Si, in space group Fm-3m."]}, "run_times": {"this_property": ["r²SCAN single point (8 atoms, 252 k-points, spin-polarised, light settings): 7 s on 4 vCPUs (AMD EPYC).", "r²SCAN single point with exchange couplings (8 atoms, 1,200 k-points, spin-polarised): 20 min on 16 vCPUs (AMD EPYC).", "UppASD, classical Heisenberg Monte Carlo temperature scan with the model's ground state (6 spins and 2,496 couplings per cell, supercells of some thousands of spins): 1.7 min on 16 vCPUs (Intel Xeon).", "Together these used 5.7 vCPU-hours."]}}